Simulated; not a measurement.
{"formula": "Sn2P2O7", "space_group": "P-1", "property": "spin–orbit splittings at the band edges", "method": {"name": "r²SCAN with spin–orbit coupling", "program": "dft", "known_error": "In our tests on 11 semiconductors with no atom heavier than tellurium, r²SCAN's split-off energies were typically 5% under the measured ones (in Carrier and Wei, arXiv:cond-mat/0403409), while its gaps are usually too narrow, and its spin splittings have had only one test against measurement (Sakano et al., arXiv:1205.3005)."}, "notes": ["The bands, and so the gap, were made self-consistent with spin–orbit coupling, with no atom moved.", "The crystal has an inversion, which with time reversal keeps every level twofold, so no band's spins are split.", "Coordinates of k are in the reciprocal axes of the conventional cell.", "The remaining notes are on the crystal's structure and ground state.", "A crystal with this formula and space group has been made, but this one began from another, predicted structure, and needn't have the same arrangement of atoms.", "The gap in r²SCAN+rVV10 is typically 20 to 30% too narrow, by our tests."], "structure": {"cell": {"a": 7.007, "b": 7.091, "c": 8.328, "alpha": 98.64, "beta": 106.34, "gamma": 116.31}, "sites": [["Sn", "2i", 0.0472, 0.1941, 0.3351], ["Sn", "2i", 0.3293, 0.62, 0.8733], ["P", "2i", 0.1534, 0.8403, 0.1614], ["P", "2i", 0.4639, 0.6895, 0.3153], ["O", "2i", 0.0403, 0.2945, 0.7819], ["O", "2i", 0.1199, 0.7284, 0.9772], ["O", "2i", 0.1953, 0.0742, 0.1864], ["O", "2i", 0.3035, 0.5249, 0.3796], ["O", "2i", 0.2861, 0.1822, 0.5566], ["O", "2i", 0.3907, 0.8723, 0.2953], ["O", "2i", 0.4447, 0.5843, 0.1306]], "relaxed_in": "r²SCAN+rVV10", "starting_structure": "a calculated one from the Alexandria database"}, "values": {"r²SCAN_gap_without_the_coupling_eV": 3.1, "r²SCAN_gap_with_the_coupling_eV": 3.08, "valence_top_at": "zone-boundary point k = (0, 0.5, −0.5)", "conduction_bottom_at": "zone-boundary point k = (0, 0.5, −0.5)", "valence_spin_splitting_meV": 0, "valence_spin_splitting_coefficient_α_eV_Å": 0, "conduction_spin_splitting_meV": 0, "conduction_spin_splitting_coefficient_α_eV_Å": 0}, "ground_state": {"method": "r²SCAN+rVV10", "program": "dft", "energy_above_hull_meV_per_atom": 9, "magnetic_order": "none"}, "notes_on_the_results": {"notes": ["Without the coupling, neither edge is a threefold level that lies clear of the other bands, so no split-off energy is given.", "The remaining notes are on the crystal's structure and ground state.", "The crystal lies 9 meV per atom above another structure of this formula, a measured one (COD 4000542) in space group P-1 too but with its atoms arranged differently."]}, "run_times": {"this_property": ["r²SCAN single point (22 atoms, 36 k-points): 15 s on 4 vCPUs (AMD EPYC).", "r²SCAN single point (22 atoms, 120 k-points): 12 s on 16 vCPUs (AMD EPYC).", "r²SCAN single point with band energies, 3 runs (22 atoms, 36 k-points): from 7 s (bands at 24 k-points) to 17 s (bands at 125 k-points) on 16 vCPUs (AMD EPYC), summing to 33 s.", "r²SCAN+SOC single point with band energies (22 atoms, 36 k-points, with a search for the band edges over many further k-points): 21 s on 16 vCPUs (AMD EPYC).", "Together these used 19 vCPU-minutes."]}}